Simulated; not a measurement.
{"formula": "CaLa2Sc", "space_group": "P4/mmm", "property": "optical response and colour of a metal", "method": {"name": "r²SCAN", "program": "dft", "known_error": "In our tests on 21 metals, its reflectance near 633 nm missed the measured one by 4 percentage points in the median, but by 19 to 28 in copper, TiN and AuAl₂, and in an earlier test by 38 in VN."}, "notes": ["The spectrum is that of independent particles, without local fields or spin–orbit coupling. The free electrons' damping isn't calculated, but taken as 0.1 eV. The transitions between bands are smeared by 0.1 eV, and their lifetimes, which would smooth peaks and dips, are left out.", "A reflectance is a flat surface's at normal incidence, and the colour is that of its mirror reflection in daylight. They and ε are means over polarisations. The film is free-standing and has that mean ε, and the sunlight is AM1.5G. The sphere is far smaller than the wavelength, and a value for a range is a mean over photon energy.", "These are the figures of the magnetic order that is given, and can change much with that order. The plasma energy and colour can be far off if the moments are false. r²SCAN misplaces the f levels of La, so the transitions from or to them are unreliable.", "The lowest plasmon is taken as the first energy at which ε₁ rises through zero with an ε₂ under 2, or under 5 if that zero is sharp. The strongest peak of energy loss can lie far higher. Over 8 eV ε₁ often grazes zero, so the plasmon can be many eV wide, and another zero could have counted. Its energy hasn't been tested against measurement."], "caution": "The crystal's structure or ground state is in some doubt; see the notes after the results.", "structure": {"cell": {"a": 4.059, "c": 8.777}, "sites": [["Ca", "1a", 0, 0, 0], ["La", "2h", 0.5, 0.5, 0.2858], ["Sc", "1b", 0, 0, 0.5]], "relaxed_in": "r²SCAN", "starting_structure": "a calculated one from the Alexandria database"}, "values": {"unscreened_plasma_energy_of_free_electrons_eV": 2.86, "polarisation_of_plasmon_and_onset": "none, as they are those of the mean ε", "lowest_plasmon_eV": 9.87, "interband_onset_eV": null, "reflectance_percent": {"450 nm": 57, "550 nm": 59, "633 nm": 63, "650 nm": 62}, "permittivity_at_633_nm": {"ε1": -8.5, "ε2": 19}, "interband_ε2": {"0.5 eV": 67, "0.75 eV": 35, "1 eV": 32, "1.25 eV": 27, "1.5 eV": 25, "2 eV": 18, "3 eV": 8.3, "5 eV": 3.1}, "plasmonic_quality_−ε1/ε2_at_633_nm": 0.45, "colour_CIELAB": {"L*": 82, "a*": 3, "b*": 2, "C*": 4}, "sunlight_absorbed_by_an_opaque_piece_percent": 39, "daylight_through_a_10_nm_film_percent": 29, "width_of_hyperbolic_range_eV": 0.0, "absorption_of_a_small_sphere_in_water_um2_per_um3": {"400 to 700 nm": 22, "700 to 1350 nm": 5.5}, "mean_interband_ε2_from_800_to_2500_nm": 34}, "ground_state": {"method": "r²SCAN", "program": "dft", "energy_above_hull_meV_per_atom": 76, "magnetic_order": "ferromagnetic"}, "notes_on_the_results": {"notes": ["The free electrons' plasma energy is 2.86 eV (2.8 across c and 2.9 along c). With the transitions between bands, the lowest plasmon lies at 9.87 eV, where the mean ε₁ rises through zero and ε₂, with the free electrons' part, is 0.53.", "Up to 8 eV, the mean ε₂ of the transitions between bands has a local peak of 2.7 at 6.6 eV. It is already over 1 at 0.3 eV, the lowest energy that is looked at, so no onset is given. A clear window, in which it stays under 1 just above the plasmon, is looked for only where the plasmon lies under 5 eV.", "At 633 nm, depending on the polarisation, it reflects 65% across c and 59% along c, a contrast of 6 points.", "The absorption of a small sphere of it in water has no strong, clear peak between 0.5 and 5 eV, but rises to 138 μm² per μm³ by 5 eV. The sphere's plasmon needs ε₁ near −3.5 and a small ε₂.", "The remaining notes are on the crystal's structure and ground state.", "DFT often gives a metal weak moments that the real one lacks, so this one's may not be real."]}, "run_times": {"this_property": ["r²SCAN single point with independent-particle optics (4 atoms, 1,440 k-points, 720-point k-mesh for the optics, 96 bands, k·p interpolation between the k-points, spin-polarised): 3.1 min on 4 vCPUs (Intel Xeon)."]}}